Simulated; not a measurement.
{"material": "amorphous SiO₂/largely crystalline HfO₂ with an oxide layer of 75% Li and 25% Dy", "family": "dipole layers between amorphous silica and largely crystalline hafnia", "design": {"dopant": "Li", "codopant": "Dy", "share": 25}, "added_cations_1e14_per_cm2": {"Dy": 1.81, "Li": 5.44}, "method": "Learned potentials made this structure. NEP89 quenched the two films, and PET-MAD relaxed them, and then, with every mass set to 25 u, melted the middle of the stack at 5000 K, held it at 3200 K for 4.5 ps, cooled it to 1400 K in 9 ps and then to 100 K, and relaxed it. r²SCAN in our DFT code at 500 eV (PAW, Γ point, dipole correction) then relaxed it for up to 12 steps, towards 0.12 eV/Å. Atoms tagged 0 stayed where the potentials put them, and those tagged 2 moved as one body. The undoped stacks' and crystalline oxides' values were calculated beforehand in our DFT code, with the same PAW files. A threshold shift is the vacuum step of a blank, which is the same stack with a layer of HfO₂, less this stack's. The learned potential is poor for open 4f shells, so it melted Y in place of Dy, and only the DFT relaxation tells the two apart. There Dy is trivalent, with its 4f electrons held in the core, so their levels are left out of the gap.", "check_against_measurements": "This method missed its check: for six elements, differences between mean shifts were 0.32 V off, where 0.25 was allowed and predicting no change gives 0.44. That supports a large change's direction, and not its size. The other quantities are unchecked. Measured with Dy alone, in other stacks: about −0.25 V from a 1 nm cap, of which an unknown share reached the interface (Van Elshocht et al., Journal of Vacuum Science and Technology B 27, 209, 2009). No measured shift was compared for Li.", "limits": "There is no silicon channel, gate metal or fixed charge, and the layer was put at the interface by hand. The potentials have no explicit long-range electrostatics. PET-MAD's energies favour large dipoles more than r²SCAN's do, so it probably exaggerates differences between layers. The slab's free faces can set its gap. The melt's height is fixed by an assumed volume for each oxide, which the added thickness mostly repeats.", "note": "This is one small glass. Its step scatters from glass to glass by 0.6 to 1.2 V, depending on the layer, so only the mean of many is a prediction. A state's shares are as our DFT code divides it among the atoms, and another division would give other shares.", "caution": "Some of these results are doubtful; see the notes after them.", "zero_of_the_shifts": "The blank only adds HfO₂ to HfO₂, which should shift nothing, yet its vacuum step lies 0.26 ± 0.05 V from that of the stack with no layer, for an unknown cause. So the zero of these shifts is unsure by about that much, and those from the blank were mostly more negative than the measured ones.", "threshold_shift_of_all_cells_V": {"mean": -0.707, "standard_error": 0.075, "cells": 128, "mean_from_the_stack_with_no_layer": -0.443}, "r2SCAN": {"vacuum_step_hafnia_less_silica_eV": -0.533, "slab_gap_eV": 3.792, "highest_filled_state_shares": {"O": 0.94, "Si": 0.0, "Hf": 0.05, "Li": 0.0, "Dy": 0.0}, "lowest_empty_state_shares": {"O": 0.43, "Si": 0.0, "Hf": 0.57, "Li": 0.0, "Dy": 0.0}, "threshold_shift_V": -0.884, "largest_force_left_eV_per_angstrom": 0.104, "dopants": {"Dy": {"effective_coordination_number": 5.73, "oxygen_bond_angstrom": 2.281, "share_of_its_oxygens_on_Si": 0.42, "share_of_its_oxygens_on_Hf": 0.67}, "Li": {"effective_coordination_number": 2.53, "oxygen_bond_angstrom": 1.94, "share_of_its_oxygens_on_Si": 0.88, "share_of_its_oxygens_on_Hf": 0.56}}, "Si_O_Si_bridges": 40, "oxygens_on_one_Si": 16, "O_O_bonds": 0}, "structure_from_the_learned_potentials": {"cell_angstrom": [10.5, 10.5, 28.0], "elements": "O O O O O O Si O O O O O Si Si O O Si O O Si O O Si Si O O O Si O Si Si O O O O O Si O O O Si O O Si Si Si O Si Si Si Si Si O O Si Si O O O O O Si O O Si O O O O O O O Hf O Hf Hf O Hf Hf Hf O Hf O O O O O O O Hf Hf O Hf Hf O O O O Hf O O O Hf O O O O Hf O O O O O Hf O O O Hf Hf Hf O Hf O O O Hf Hf O O O O O O O O O O Hf Hf O O O Hf O O O Li Li Li Li O Dy Li Li O Dy O O", "tags": "11011101000011110100001111110101011001101010001011111001111110011000000121112121222212212121211121221121211211122111211112222122112212222121112211111111111111", "positions_angstrom": [[6.67, 4.206, 10.932], [4.059, 9.377, 13.413], [5.738, 10.232, 6.325], [3.627, 4.875, 10.004], [2.302, 7.415, 11.916], [3.502, 1.042, 14.706], [6.43, 6.566, 7.554], [9.257, 5.974, 13.417], [1.25, 0.537, 7.438], [0.655, 1.933, 5.318], [3.642, 8.702, 6.764], [6.142, 5.999, 9.075], [5.026, 5.494, 14.287], [4.597, 6.07, 9.826], [10.048, 1.363, 9.142], [0.086, 3.191, 17.319], [0.728, 7.141, 7.954], [2.339, 1.979, 9.421], [9.621, 7.134, 5.408], [8.644, 1.46, 8.293], [10.139, 5.967, 7.712], [3.02, 0.403, 5.645], [2.272, 6.409, 13.217], [0.184, 2.046, 13.387], [5.272, 6.556, 11.264], [6.701, 1.574, 11.167], [7.764, 6.732, 11.513], [10.375, 4.843, 13.548], [0.461, 9.756, 5.213], [6.561, 5.622, 11.731], [0.999, 1.764, 8.475], [1.234, 5.219, 12.713], [2.16, 6.698, 7.302], [0.961, 7.272, 9.541], [5.07, 2.543, 9.381], [4.944, 6.432, 6.839], [1.363, 0.512, 5.822], [7.708, 2.583, 9.035], [8.375, 8.484, 13.56], [7.773, 0.113, 8.067], [3.902, 1.402, 9.467], [8.379, 9.39, 5.896], [0.229, 5.684, 17.414], [7.14, 9.61, 6.953], [4.124, 10.233, 6.703], [3.674, 7.267, 7.474], [5.745, 0.792, 13.321], [10.28, 2.947, 6.303], [1.085, 8.039, 10.954], [8.898, 7.306, 12.589], [5.698, 0.413, 11.712], [6.526, 2.786, 10.115], [0.302, 4.774, 15.075], [0.056, 8.493, 7.359], [9.87, 8.713, 5.906], [4.741, 10.477, 14.402], [4.151, 0.757, 10.99], [1.435, 9.574, 10.854], [3.692, 5.63, 13.363], [10.169, 7.81, 11.741], [9.847, 3.421, 13.023], [9.252, 5.818, 6.356], [8.962, 2.128, 6.841], [6.035, 9.431, 11.308], [0.835, 4.413, 16.518], [9.746, 4.379, 5.712], [3.961, 7.389, 9.069], [6.796, 8.162, 7.617], [7.65, 5.815, 6.761], [4.055, 0.388, 8.196], [0.745, 3.134, 7.618], [5.572, 9.916, 15.629], [5.145, 6.648, 21.257], [4.933, 4.014, 14.994], [9.534, 9.694, 14.774], [8.979, 7.447, 17.555], [5.144, 2.764, 22.73], [6.384, 3.464, 16.295], [3.395, 4.06, 22.36], [8.892, 1.89, 17.099], [1.645, 2.765, 22.733], [6.896, 9.311, 22.358], [10.395, 0.281, 20.972], [6.895, 2.81, 20.776], [6.793, 1.801, 17.284], [5.148, 8.016, 22.728], [5.145, 10.456, 22.782], [3.172, 6.873, 17.206], [3.393, 2.809, 20.776], [1.652, 7.854, 16.477], [3.395, 9.31, 22.358], [2.569, 9.595, 16.901], [6.893, 4.06, 22.36], [10.165, 4.456, 19.024], [1.087, 9.931, 14.567], [5.434, 6.27, 19.151], [3.395, 0.282, 20.968], [8.913, 1.06, 19.02], [8.643, 6.646, 21.258], [10.398, 8.061, 20.772], [5.249, 6.742, 15.251], [8.416, 3.567, 18.521], [10.395, 9.308, 22.359], [1.658, 4.3, 19.28], [3.396, 5.533, 20.971], [1.641, 0.465, 19.327], [5.113, 3.726, 18.251], [1.645, 6.646, 21.256], [9.953, 8.025, 15.862], [8.311, 0.16, 15.969], [2.425, 4.092, 16.603], [8.646, 8.015, 22.729], [8.645, 10.457, 22.787], [6.761, 4.654, 19.026], [8.11, 3.031, 15.488], [0.496, 8.238, 18.151], [10.396, 2.808, 20.778], [1.834, 0.788, 15.982], [10.361, 10.054, 18.862], [3.173, 3.378, 18.415], [3.034, 1.603, 17.511], [5.146, 1.397, 21.258], [3.396, 8.06, 20.774], [1.645, 5.206, 22.783], [5.145, 5.206, 22.785], [5.162, 7.108, 17.351], [1.645, 1.396, 21.26], [8.646, 2.766, 22.733], [9.544, 0.884, 13.509], [6.808, 5.243, 17.099], [8.641, 5.206, 22.786], [6.894, 5.532, 20.97], [8.585, 9.044, 18.609], [6.899, 8.061, 20.773], [1.645, 8.015, 22.727], [6.898, 0.284, 20.97], [1.646, 10.456, 22.786], [3.516, 10.356, 18.704], [10.394, 4.06, 22.362], [4.88, 8.917, 18.209], [5.044, 0.945, 19.182], [8.682, 6.06, 19.154], [8.647, 1.398, 21.261], [10.393, 5.533, 20.972], [0.949, 2.214, 14.838], [1.846, 7.128, 14.562], [6.552, 8.269, 15.051], [7.866, 1.734, 13.988], [4.702, 8.277, 12.062], [6.792, 8.108, 10.37], [7.113, 7.914, 16.88], [2.272, 10.418, 12.611], [2.344, 3.898, 10.855], [3.205, 3.164, 14.905], [6.336, 5.359, 13.296], [6.704, 10.108, 17.705], [1.356, 1.843, 12.31], [0.072, 0.462, 17.021]]}, "structure_after_r2SCAN": {"cell_angstrom": [10.5, 10.5, 28.0], "elements": "O O O O O O Si O O O O O Si Si O O Si O O Si O O Si Si O O O Si O Si Si O O O O O Si O O O Si O O Si Si Si O Si Si Si Si Si O O Si Si O O O O O Si O O Si O O O O O O O Hf O Hf Hf O Hf Hf Hf O Hf O O O O O O O Hf Hf O Hf Hf O O O O Hf O O O Hf O O O O Hf O O O O O Hf O O O Hf Hf Hf O Hf O O O Hf Hf O O O O O O O O O O Hf Hf O O O Hf O O O Li Li Li Li O Dy Li Li O Dy O O", "tags": "11011101000011110100001111110101011001101010001011111001111110011000000121112121222212212121211121221121211211122111211112222122112212222121112211111111111111", "positions_angstrom": [[6.602, 4.089, 10.901], [4.021, 9.133, 13.295], [5.738, 10.232, 6.325], [3.594, 4.822, 9.804], [2.214, 7.259, 11.893], [3.41, 0.73, 14.654], [6.43, 6.566, 7.554], [9.177, 5.7, 13.396], [1.25, 0.537, 7.438], [0.655, 1.933, 5.318], [3.642, 8.702, 6.764], [6.142, 5.999, 9.075], [4.845, 5.171, 14.2], [4.571, 6.021, 9.77], [10.048, 1.366, 9.133], [-0.088, 2.815, 17.171], [0.728, 7.141, 7.954], [2.321, 1.957, 9.435], [9.621, 7.134, 5.408], [8.644, 1.46, 8.293], [10.139, 5.967, 7.712], [3.02, 0.403, 5.645], [2.163, 6.167, 13.121], [0.059, 1.757, 13.349], [5.187, 6.408, 11.256], [6.65, 1.442, 11.154], [7.683, 6.535, 11.516], [10.308, 4.567, 13.44], [0.461, 9.756, 5.213], [6.459, 5.463, 11.731], [0.999, 1.764, 8.475], [1.102, 5.026, 12.535], [2.16, 6.698, 7.302], [0.92, 7.163, 9.537], [5.038, 2.479, 9.399], [4.944, 6.432, 6.839], [1.363, 0.512, 5.822], [7.69, 2.54, 9.051], [8.26, 8.211, 13.551], [7.773, 0.113, 8.067], [3.871, 1.354, 9.486], [8.379, 9.39, 5.896], [0.136, 5.287, 17.277], [7.14, 9.61, 6.953], [4.124, 10.233, 6.703], [3.674, 7.267, 7.474], [5.688, 0.564, 13.292], [10.28, 2.947, 6.303], [0.981, 7.886, 10.966], [8.825, 7.051, 12.594], [5.644, 0.261, 11.663], [6.493, 2.67, 10.12], [0.356, 4.444, 14.927], [0.056, 8.493, 7.359], [9.87, 8.713, 5.906], [4.671, 10.196, 14.333], [4.108, 0.643, 10.968], [1.279, 9.425, 10.845], [3.555, 5.334, 13.216], [10.082, 7.575, 11.742], [9.752, 3.145, 12.958], [9.252, 5.818, 6.356], [8.962, 2.128, 6.841], [5.992, 9.299, 11.196], [0.742, 3.999, 16.397], [9.746, 4.379, 5.712], [3.961, 7.389, 9.069], [6.796, 8.162, 7.617], [7.65, 5.815, 6.761], [4.055, 0.388, 8.196], [0.745, 3.134, 7.618], [5.456, 9.599, 15.566], [4.98, 6.147, 21.151], [4.748, 3.666, 14.836], [9.445, 9.39, 14.754], [8.799, 7.042, 17.447], [4.979, 2.263, 22.624], [6.199, 3.051, 16.145], [3.229, 3.559, 22.254], [8.719, 1.506, 17.011], [1.48, 2.264, 22.627], [6.731, 8.81, 22.252], [10.23, -0.22, 20.866], [6.729, 2.309, 20.67], [6.627, 1.443, 17.201], [4.982, 7.515, 22.622], [4.979, 9.955, 22.676], [3.003, 6.414, 17.207], [3.228, 2.308, 20.669], [1.502, 7.391, 16.461], [3.23, 8.809, 22.252], [2.396, 9.158, 16.806], [6.727, 3.559, 22.254], [10.023, 4.064, 18.892], [0.988, 9.623, 14.436], [5.276, 5.796, 19.064], [3.23, -0.219, 20.862], [8.723, 0.607, 18.906], [8.478, 6.145, 21.152], [10.233, 7.56, 20.666], [5.01, 6.385, 15.214], [8.293, 3.128, 18.478], [10.23, 8.807, 22.253], [1.494, 3.873, 19.19], [3.231, 5.032, 20.865], [1.471, 0.037, 19.215], [4.942, 3.291, 18.155], [1.479, 6.145, 21.15], [9.826, 7.676, 15.794], [8.136, -0.211, 15.904], [2.316, 3.632, 16.54], [8.48, 7.514, 22.623], [8.479, 9.956, 22.681], [6.602, 4.174, 18.915], [7.946, 2.649, 15.39], [0.334, 7.82, 18.096], [10.231, 2.307, 20.672], [1.712, 0.394, 15.917], [10.192, 9.634, 18.743], [3.021, 2.932, 18.362], [2.896, 1.157, 17.461], [4.981, 0.896, 21.152], [3.231, 7.558, 20.667], [1.479, 4.705, 22.677], [4.979, 4.705, 22.679], [4.994, 6.681, 17.297], [1.48, 0.895, 21.154], [8.481, 2.264, 22.627], [9.416, 0.601, 13.485], [6.655, 4.779, 16.993], [8.476, 4.705, 22.68], [6.728, 5.031, 20.864], [8.419, 8.625, 18.501], [6.733, 7.56, 20.666], [1.479, 7.514, 22.621], [6.732, -0.217, 20.864], [1.481, 9.955, 22.68], [3.356, 9.898, 18.62], [10.229, 3.559, 22.256], [4.727, 8.491, 18.091], [4.906, 0.458, 19.081], [8.539, 5.638, 19.029], [8.482, 0.897, 21.155], [10.227, 5.032, 20.866], [0.836, 1.867, 14.806], [1.755, 6.815, 14.501], [6.379, 7.914, 15.005], [7.705, 1.335, 13.938], [4.643, 8.141, 11.912], [6.82, 7.952, 10.366], [6.94, 7.488, 16.794], [2.187, 10.183, 12.602], [2.299, 3.941, 10.747], [3.027, 2.773, 14.791], [6.207, 5.147, 13.275], [6.559, 9.732, 17.65], [1.251, 1.584, 12.29], [-0.086, 0.058, 16.886]]}, "notes_on_the_results": {"known_limit": "Where our DFT code holds a lanthanide's 4f shell in the core, it uses pslibrary's PAW files with an added f projector. That projector was set by agreement with VASP, so a repeat in VASP isn't wholly independent. "}, "run_times": ["melt and quench of 2 cells with the learned potential PET-MAD, 64 runs (158 atoms): 2,567 to 4,824 s each on 4 vCPUs (AMD EPYC, Intel Xeon).", "r²SCAN relaxation in our DFT code, 128 runs (158 atoms): 110 to 700 s each on 16 vCPUs (AMD EPYC, Intel Xeon).", "HSE06 single point in our DFT code, 4 runs (158 atoms): 462 to 659 s each on 16 vCPUs (AMD EPYC)."]}